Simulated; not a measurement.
{"formula": "LaOs2Si2", "space_group": "I4/mmm", "property": "surface energy and work function", "of": {"face": "(0 0 1)", "terminations": ["Si, with 2 Os at 1.11 Å beneath it as cut", "La, with Si at 1.39 Å beneath it as cut"]}, "method": {"name": "r²SCAN on a slab", "program": "dft", "known_error": "In our r²SCAN tests, work functions were 0.2 eV too low on average and up to 0.7 (37 faces of 16 crystals), and five elements' mean surface energies within 21% of measurement; compounds' are untested."}, "notes": ["The surface stress is rough: in our test on one face of a metal, it went from 0.8 to 1.9 N/m with the mesh and the thickness.", "The cut breaks 22.3 La–Os (3.28 Å) and 22.3 La–Si (3.30 Å) bonds per nm², for the two new faces together.", "The slab's two sides differ, so its energy and stress are their means, and any pair of numbers is in the order of the terminations.", "The slab is bare and stoichiometric. A learned potential (PET-OMat) chose its cut and starting positions, from which r²SCAN relaxed it, with its middle held. A reconstruction may have been missed, and no other thickness was tried.", "The values leave out spin–orbit coupling."], "structure": {"cell": {"a": 4.234, "c": 10.019}, "sites": [["La", "2a", 0, 0, 0], ["Os", "4d", 0, 0.5, 0.25], ["Si", "4e", 0, 0, 0.3612]], "relaxed_in": "r²SCAN", "starting_structure": "a calculated one from the Materials Project", "slab": {"atoms": 15, "thickness_A": 15.0, "surface_cell": {"a": 4.23, "b": 4.23, "gamma": 90.0}}}, "values": {"mean_surface_energy_J_per_m2": 1.51, "work_function_eV": [4.88, 2.08], "mean_tensile_surface_stress_averaged_over_directions_N_per_m": 0.4, "outer_atoms_move_out_from_slab_middle_A": [{"Si": -0.14}, {"La": -0.26}]}, "ground_state": {"method": "r²SCAN", "program": "dft", "energy_above_hull_meV_per_atom": 0, "magnetic_order": "none"}, "notes_on_the_results": {"notes": ["Another cut of this face gives 1.41 J/m²."]}, "run_times": {"this_property": ["The learned potential PET-OMat, first guess at the structure, which DFT may not use (5 atoms): 11 s on 4 vCPUs (Intel Xeon).", "The learned potential PET-OMat, screening and relaxations of candidate slabs, 3 runs (at most 112 atoms): from 36 s (1 face) to 2.3 min (12 faces) on 16 vCPUs (AMD EPYC), summing to 3.5 min.", "r²SCAN relaxation in a fixed cell, 5 runs (cell with vacuum): from 11 s (15 atoms, 81 k-points, 5 steps) to 66 s (40 atoms, 35 k-points, 5 steps) on 16 vCPUs (AMD EPYC), summing to 3.1 min.", "r²SCAN single point, 4 runs: from 16 s (5 atoms, 13×13×13 k-mesh) to 65 s (5 atoms, 2,275 k-points) on 4 vCPUs (AMD EPYC), summing to 2.8 min.", "r²SCAN single point, 6 runs: from 19 s (10 atoms, 1,300 k-points) to 62 s (30 atoms, 91 k-points, cell with vacuum) on 16 vCPUs (AMD EPYC), summing to 4.0 min.", "Together these used 3.0 vCPU-hours.", "These runs were for 5 cuts of its faces together."]}}